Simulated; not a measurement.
{"formula": "CaPdIn", "space_group": "Pnma", "property": "Bader charges", "method": {"name": "r²SCAN, with Bader's analysis of the density", "program": "our DFT code", "known_error": "In our tests on over 100 crystals, our DFT code's and VASP's mean charges of an element differed by 0.01 e in the median, and by about 0.3 e at most, in perchlorates, where our DFT code's match a calculation with all the electrons."}, "notes": ["A Bader charge is not an oxidation state: in a salt it's usually smaller, and in an alloy it also counts how the atoms share the space.", "Our own script averages the atoms' charges, and gives any maximum of the density on a bond between two like atoms of a non-metal or metalloid to those atoms.", "Electrons between the atoms, as in an electride, count as an atom's unless the density has a maximum there."], "values": {"mean_charges_e": {"Ca": 1.38, "Pd": -1.29, "In": -0.08}, "mean_basin_volumes_Å3": {"Ca": 14.4, "Pd": 28.3, "In": 25.2}}, "structure": {"cell": {"a": 7.314, "b": 4.393, "c": 8.45}, "sites": [["Ca", "4c", 0.0325, 0.25, 0.1785], ["Pd", "4c", 0.2696, 0.25, 0.8734], ["In", "4c", 0.1471, 0.25, 0.5622]], "relaxed_in": "r²SCAN", "starting_structure": "a calculated one from the Materials Project"}, "ground_state": {"method": "r²SCAN", "program": "our DFT code", "energy_above_hull_meV_per_atom": 0, "magnetic_order": "none"}, "run_times": {"this_property": ["Our DFT code, r²SCAN single point with Bader charges (12 atoms, 320 k-points): 23 s on 4 vCPUs (AMD EPYC)."]}}